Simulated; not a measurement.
{"step": "SiHCl3* → SiCl3* + H*", "covered_by": "F*, 18 in the cell, or 14.5 a nm²", "face": "tetragonal MoSi₂(112)", "about": "Part of a network of reactions for the thermal atomic layer deposition of MoSi2 on itself. The slab was cut from the crystal at rev-vdW-DF2's lattice (a = 3.215, c = 7.867 Å), and is 8.3 Å thick, with its lowest 57% of atoms held and Si outermost. In rev-vdW-DF2 it had the lowest surface energy of 19 endings of 9 low-index faces that aren't polar, each in its smallest cell, at chemical potentials midway between those of the film's equilibria with its two neighbouring solids. In rev-vdW-DF2's tests of this slab with Cl, CO and an adatom, a finer k-mesh than the energies' moved an energy of adsorption by up to 0.02 eV (1.8%), a wider cell (where the site was the same) by 0.03 eV (2.3%), and more held layers by 0.09 eV (7.4%), where the percentages are of those energies' mean size. Its outer atoms shift off their symmetric places, in patterns that lie within 0.02 eV a cell of one another. The film is taken to be this form of the crystal, though it may grow in another, or be amorphous.", "method": "Plane-wave PAW DFT in our DFT code. rev-vdW-DF2 made the structures and vibrations, from starts that learned potentials proposed, and r²SCAN+rVV10, optB88-vdW and RPBE are single points on those structures. optB88-vdW is close kin to rev-vdW-DF2, so their agreement shows little. RPBE has no dispersion, so it binds large fragments too weakly, to the slab and to each other. A star marks what is adsorbed. Energies are electronic, with no zero-point energy unless they say so. PET-MAD ran with D3 dispersion. The slab is Mo24Si60, with its lowest 48 atoms held, in a cell of 1.24 nm² by 25 Å, with a dipole correction. Its k-mesh is 2×2 shifted for structures and 3×3 for energies, which are extrapolated from a Gaussian smearing of 0.2 eV. Each energy had a search for lower electronic states. rev-vdW-DF2's also tested for a magnet, and the other methods have spin only where it found one. In a bond or a structure the slab's atoms are marked (s) and the layer's (l), and z is from the slab's highest atom under the layer alone. Atoms count as bonded within 1.22 times the sum of their covalent radii plus 0.1 Å, and hollows of different stacking aren't told apart. Wavenumbers are with the slab held still, so by the reduced mass the stretch of a bond to one of its atoms is too low, by up to about half where that atom is much the lighter. The layer is held still too, so the stretch of a heavy atom's bond to one of its light atoms can be several times too low. The layer's copies are spectators, and whatever the equation names is added to them. Every structure has that same count, which stay whole on the slab but are arranged anew, and its energy is taken against the layer alone, as its own search arranged it, which needn't be the lowest way. What is added can squeeze the spectators into the rest of a small cell, which can cost more than on a wide face at this coverage. Only a metal atom that is added, bare or in a complex, may bond to spectators, and not if one of its ligands is their like. Any other bond to one counts as another species, and so as another step. Whether such a layer would form, or last at a process's temperature, isn't tested here. Each reactant and product is at its lowest found, in a cell of its own with the whole layer. But SiHCl3* was sought by landing the free molecule, so a lower form may lie behind a barrier. A path may pass through such a form, and the values still count from the given one.", "the_layer_alone_in_rev-vdW-DF2": {"copies_by_their_bonds": {"F to 1 Si": 13, "F to 1 Mo and 1 Si": 3, "F to 2 Si": 2}, "it_rebuilds_the_face": "It moves atoms of the slab by up to about 1.5 Å."}, "search": "The learned potential PET-MAD began 18 scans and 40 guesses with the bonds half made, tried tops in 112 further arrangements of the spectators, and refined the lowest. DFT tried 3 of its lowest paths, and a lower one may exist. Moves between sites, of the spectators too, are taken to be faster than the step.", "known_errors": ["Against 15 barriers of small molecules on Ru, Rh, Ir and NiAl, derived from measurements (three are those of functionals that match molecular beams, one of them RPBE), the mean absolute error was 0.41 eV (46% of the mean size) in rev-vdW-DF2, 0.50 (55%) in r²SCAN+rVV10, 0.35 (39%) in optB88-vdW and 0.16 (18%) in RPBE. On average rev-vdW-DF2 put the 7 from the gas 0.56 eV (77%) too low, the 5 splittings on the surface 0.29 eV (31%) too low and the 3 recombinations 0.28 eV (22%) too high. In rev-vdW-DF2, 29 differences between them of over 0.2 eV (0.87 on average) were 58% off, and 86% had the right sign. So rev-vdW-DF2 missed our pass mark (0.2 eV and 25%, with differences under 50% off and 85% right in sign). RPBE met it. Trends between faces are barely tested. No measured case had a halogen, a precursor or a large ligand, or was on Mo or a silicide.", "That check is of clean faces. Among spectators only two values were checked, water's binding among O on Ru and CO's barrier to burning among O on Rh (with 0.44 of a layer, against the measured 0.5), and the mean absolute error was 0.18 eV (20% of the mean size) in rev-vdW-DF2, 0.33 (37%) in r²SCAN+rVV10, 0.18 (21%) in optB88-vdW and 0.27 (30%) in RPBE. These are too few for a pass.", "A lower arrangement may exist. A fragment that is no step's reactant has seldom had such a start.", "Of 161 random states and tops on covered faces, a search twice as long from another seed found one lower by over 0.1 eV for 29 (18%), by 1.12 eV at most, and only a higher one for 25. It found one for 1 of the 2 that had none.", "In 14 random cases with no spin in the narrower cells, VASP's r²SCAN+rVV10 gave the saddles' heights over their two ends within 0.008 eV of this program's on average (1.0% of their mean size), and 0.04 eV at worst."], "outcome": "The top is a saddle that was converged on DFT's forces, with a negative curvature along its mode. DFT relaxations from its two sides gave the structures before and after it. Those could stop at 0.05 eV/Å, so either may be a shelf and no true minimum.", "top_above_the_reactants_eV": {"covered": {"rev-vdW-DF2": 1.65, "r²SCAN+rVV10": 1.65, "optB88-vdW": 1.65, "RPBE": 2.26, "range": "0.61 eV, 34% of their mean size (0.00 eV without RPBE)"}, "clean": {"rev-vdW-DF2": 0.5, "r²SCAN+rVV10": 0.59, "optB88-vdW": 0.55, "RPBE": 0.67}}, "top_above_the_free_molecule_eV": {"covered": {"rev-vdW-DF2": 1.25, "r²SCAN+rVV10": 1.17, "optB88-vdW": 1.09, "RPBE": 2.61, "range": "1.52 eV, 99% of their mean size (0.16 eV without RPBE)", "signs": "agree"}, "clean": {"rev-vdW-DF2": 0.1, "r²SCAN+rVV10": 0.18, "optB88-vdW": 0.05, "RPBE": 0.9}}, "rise_of_the_top_from_the_clean_face_eV": {"rev-vdW-DF2": 1.15, "r²SCAN+rVV10": 0.99, "optB88-vdW": 1.05, "RPBE": 1.71, "range": "0.72 eV, 59% of their mean size (0.16 eV without RPBE)", "signs": "agree"}, "rates": {"about": "By transition-state theory, at kT/h over the highest in free energy of the top and the two sides, with no tunnelling, diffusion or count of equivalent paths. Where two fragments meet, a constant is per site, and is to be multiplied by both coverages. The adsorbate's atoms vibrate harmonically on a rigid slab, with imaginary modes and those under 50 cm⁻¹ raised to that, which understates the entropy of what is loosely bound. They leave out the layer's own vibrations and the entropy of its arrangements. The products apart have no energy here, so no rise to them is counted.", "°C": [200, 300, 400], "forward": {"rev-vdW-DF2_zero_point_change_to_the_top_eV": -0.08, "rev-vdW-DF2_prefactor_over_the_top_at_300_°C_per_s": "8.1e+11", "log10_rate_constant_per_s": {"rev-vdW-DF2": [-4.9, -1.9, 0.2], "r²SCAN+rVV10": [-4.9, -1.9, 0.2], "optB88-vdW": [-4.9, -1.9, 0.2], "RPBE": [-11.4, -7.3, -4.4], "range": [6.5, 5.4, 4.6], "range_without_RPBE": [0.0, 0.0, 0.0]}}, "from_the_gas": {"about": "Of an ideal gas that is trapped at every collision, and then either leaves or takes this step, on 15 sites a nm². It assumes a free way to where the path begins, which may be a ready hole in the layer, so the real chance may be orders of magnitude lower.", "collisions_per_site_and_s_at_10_Pa": [6900.0, 6300.0, 5800.0], "log10_chance_per_collision_if_the_way_in_is_free": {"rev-vdW-DF2": [-17.2, -14.8, -13.1], "r²SCAN+rVV10": [-16.4, -14.1, -12.5], "optB88-vdW": [-15.5, -13.4, -11.9], "RPBE": [-31.7, -26.7, -23.2], "range": [16.2, 13.3, 11.3], "range_without_RPBE": [1.7, 1.4, 1.2]}}}, "in_rev-vdW-DF2": {"apart": {"SiHCl3*": "it lies clear of the slab", "H*": "H to 1 Mo and 1 Si"}, "along_the_path": {"before": {"eV_against_the_top_on_the_structures_mesh": -1.13, "parting_Si2–H3_Å": 1.54, "bonded": "no bond to the slab"}, "top": {"eV_against_the_top_on_the_structures_mesh": 0.0, "parting_Si2–H3_Å": 2.03, "bonded": "Si to 1 Si; H to 1 Si"}, "after": {"eV_against_the_top_on_the_structures_mesh": -0.9, "parting_Si2–H3_Å": 3.06, "bonded": "Si to 1 Si; H to 1 Mo and 1 Si"}}, "at_the_top": {"bonds_to_the_slab_Å": {"Si2–Si(s)": [2.76], "H3–Si(s)": [1.6]}, "own_bonds_Å": {"Cl1–Si2": 2.03, "Si2–Cl4": 2.03, "Si2–Cl5": 2.03}, "bader_charge_e": -0.19, "bader_charges_e": {"Cl1": -0.65, "Si2": 2.36, "H3": -0.55, "Cl4": -0.67, "Cl5": -0.68}, "work_function_eV": {"the_layer_alone": 6.87, "with_it": 6.4}, "wavenumbers_cm-1": "701i 40 58 70 98 105 111 179 187 251 460 585 593 625 1649", "to_the_nearest_spectators_Å": ["H3–F(l) 2.39", "Cl5–F(l) 2.88", "Cl1–F(l) 2.93"], "structure_Å": "Cl1 0.00 0.00 3.03; Si2 1.09 -1.51 2.23; H3 1.23 -2.48 0.46; Cl4 0.22 -3.26 2.79; Cl5 2.97 -1.44 2.97; Si(s) 1.38 -1.21 -0.49; F(l) 3.22 -3.77 0.25; F(l) 4.83 -1.85 0.81; F(l) 1.47 1.41 0.92"}}, "notes": ["In RPBE the reactant lies above the free molecule at this structure, so barriers and rates from that state mean little there."], "notes_on_the_results": {"doubts": ["SiHCl3*, with the layer, moves an atom of the slab by about 1.34 Å, so it doesn't simply lie on the face as that was cut.", "H*, with the layer, moves an atom of the slab by about 1.55 Å, so it doesn't simply lie on the face as that was cut.", "The top, with the layer, moves an atom of the slab by about 1.37 Å, so it doesn't simply lie on the face as that was cut."]}, "run_times": ["a search for a fragment's layers with the learned potential PET-MAD (113 atoms): 2,383 s on 16 vCPUs (AMD EPYC).", "anneals by molecular dynamics, and relaxations with a learned potential, and not DFT (102 atoms): 85 s on one shared H100.", "relaxations with a learned potential, and not DFT (102 atoms): 3 s on one shared H100.", "rev-vdW-DF2 relaxation of a slab in our DFT code, 5 runs (102 atoms): 80 to 168 s each on 16 vCPUs (AMD EPYC, Intel Xeon).", "rev-vdW-DF2 single point on a slab in our DFT code, with a search for lower electronic states, 3 runs (102 to 107 atoms): 19 to 261 s each on 16 vCPUs (AMD EPYC).", "a search for a fragment's poses with the learned potential PET-MAD (89 atoms): 430 s on 16 vCPUs (AMD EPYC).", "a search for a step's saddles with the learned potential PET-MAD, 2 runs (89 to 107 atoms): 1,143 to 1,507 s each on 16 vCPUs (AMD EPYC, Intel Xeon).", "a search for a fragment's poses among spectators with the learned potential PET-MAD (107 atoms): 1,286 s on 16 vCPUs (AMD EPYC).", "rev-vdW-DF2 search for a saddle and its ends in our DFT code, with the learned potential PET-MAD choosing the steps (107 atoms): 1,117 s on 16 vCPUs (Intel Xeon).", "r²SCAN+rVV10 single point on a slab in our DFT code, with a search for lower electronic states, 2 runs (102 to 107 atoms): 114 to 132 s each on 16 vCPUs (AMD EPYC).", "optB88-vdW single point on a slab in our DFT code, with a search for lower electronic states, 2 runs (102 to 107 atoms): 37 to 53 s each on 16 vCPUs (AMD EPYC).", "RPBE single point on a slab in our DFT code, with a search for lower electronic states, 2 runs (102 to 107 atoms): 23 to 31 s each on 16 vCPUs (AMD EPYC).", "rev-vdW-DF2 force constants of an adsorbate by finite differences in our DFT code (107 atoms): 387 s on 16 vCPUs (AMD EPYC)."]}